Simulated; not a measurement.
{"formula": "La2NiPdZn4", "space_group": "Amm2", "property": "relaxed structure and formation energy", "method": {"name": "r²SCAN", "program": "dft", "known_error": "On alloys and other crystals with few anions or none in our tests, it missed measured formation enthalpies by 0.05 eV per atom and volumes by 1.5% on average. Its competing phases and elements may have used any of our builds. Put on one zero, their energies agreed within 0.13 meV per atom in nine of ten, but about one magnetic run in fifty ended in another state."}, "notes": ["A learned potential took the relaxation's first steps, and DFT finished it. No distortion of lower symmetry was looked for, except any that an order of spins or orbitals brings, so the crystal may be unstable against one.", "The hull is built from a list of measured and predicted phases of these elements, in the same method. Most of those were relaxed by a learned potential and then loosely by DFT, which in a few left the potential's cell as it was.", "In our tests the cohesive energies of 22 transition metals missed by 0.4 eV per atom on average, and a compound carries its elements' errors in proportion.", "The states at the Fermi level are averaged over about 0.1 eV.", "A label such as La1 counts that element's sites, in the structure's order.", "Our list of phases has no other structure of this formula, so none was compared."], "values": {"formation_energy_eV_per_atom": -0.506, "energy_above_hull_meV_per_atom": 6, "cohesive_energy_eV_per_atom": 3.32, "band_gap_eV": 0.0, "states_at_fermi_level_per_eV_per_atom": 0.44, "unenhanced_sommerfeld_coefficient_mJ_per_K2_per_mol_of_atoms": 1.04, "density_g_per_cm3": 7.59, "volume_Å3_per_atom": 19.27, "magnetic_order": "none", "dimensions_of_bonding": 3, "is_polar": true, "nearest_neighbours_Å": {"Ni–Zn": 2.53, "La–Ni": 2.66, "Pd–Zn": 2.66, "La–Pd": 2.75}, "neighbours": {"La1": "3 Ni (1 at 2.66 and 2 at 3.10 Å), 10 Zn (2 at 3.14, 4 at 3.19 and 4 at 3.28 Å) and 2 La at 3.91 Å", "La2": "3 Pd (1 at 2.75 and 2 at 3.03 Å), 10 Zn (2 at 3.16, 4 at 3.29 and 4 at 3.39 Å) and 2 La at 3.91 Å", "Ni": "6 Zn (2 at 2.53 and 4 at 2.56 Å) and 3 La (1 at 2.66 and 2 at 3.10 Å)", "Pd": "6 Zn at 2.66 Å and 3 La (1 at 2.75 and 2 at 3.03 Å)", "Zn1": "2 Ni at 2.56 Å, 1 Pd at 2.66 Å, 4 Zn (1 at 2.76, 2 at 2.88 and 1 at 3.24 Å) and 5 La (1 at 3.14, 2 at 3.28 and 2 at 3.29 Å)", "Zn2": "1 Ni at 2.53 Å, 2 Pd at 2.66 Å, 4 Zn (2 at 2.88, 1 at 3.09 and 1 at 3.24 Å) and 5 La (1 at 3.16, 2 at 3.19 and 2 at 3.39 Å)"}, "lowest_mixture_of_other_formulas": [{"formula": "LaNiZn2", "space_group": "Cmcm", "share_of_atoms": 0.5, "formation_energy_eV_per_atom": -0.406, "structure_is_by_analogy": true}, {"formula": "LaPdZn2", "space_group": "Cmcm", "share_of_atoms": 0.5, "formation_energy_eV_per_atom": -0.618, "structure_is_by_analogy": true}], "energy_above_that_mixture_meV_per_atom": 6}, "structure": {"cell": {"a": 7.471, "b": 4.175, "c": 9.885}, "sites": [["La", "2a", 0, 0, 0], ["La", "2b", 0.5, 0, 0.1182], ["Ni", "2a", 0, 0, 0.2688], ["Pd", "2b", 0.5, 0, 0.84], ["Zn", "4c", 0.1849, 0, 0.7142], ["Zn", "4c", 0.2934, 0, 0.3973]], "relaxed_in": "r²SCAN", "before_relaxation": {"source": "a calculated one from the Open Quantum Materials Database", "space_group": "Amm2", "cell": {"a": 7.591, "b": 4.165, "c": 9.925}, "sites": [["La", "2a", 0, 0, 0], ["La", "2b", 0.5, 0, 0.1225], ["Ni", "2a", 0, 0, 0.2735], ["Pd", "2b", 0.5, 0, 0.8418], ["Zn", "4c", 0.1867, 0, 0.713], ["Zn", "4c", 0.2923, 0, 0.403]]}}, "notes_on_the_results": {"notes": ["The formation energy is relative to double hcp La, ferromagnetic fcc Ni, fcc Pd (ferromagnetic in r²SCAN, unlike the real metal; the moments lower that metal by about 10 meV per Pd atom) and hcp Zn.", "No lower state came from starting with parallel spins."]}, "run_times": {"relaxation_and_ground_state": ["The learned potential PET-OMat, first guess at the structure, which DFT may not use (8 atoms): 14 s on 4 vCPUs (AMD EPYC).", "r²SCAN single point, 5 runs (8 atoms): from 12 s (72 k-points, spin-polarised) to 32 s (600 k-points) on 4 vCPUs (AMD EPYC), summing to 1.9 min.", "r²SCAN relaxation, 2 runs (8 atoms): 20 s (240 k-points, 8 steps) and 24 s (600 k-points, 6 steps) on 16 vCPUs (AMD EPYC).", "r²SCAN single point with band energies (8 atoms, 288 k-points, bands at 270 k-points): 13 s on 16 vCPUs (AMD EPYC).", "Together these used 24 vCPU-minutes."]}}